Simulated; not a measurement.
{"formula": "NiRh4Ga3", "space_group": "Pmmm", "property": "magnetic ground state among collinear orders", "method": {"name": "r²SCAN", "program": "dft", "known_error": "On metals of V to Ni other than oxides and halides in our tests, it told rightly whether a magnet has a net moment or is an antiferromagnet in 82 of 96, made strong magnets' net moments 14% too large on average, and gave moments to 13 of 22 that have no magnetic order. Its competing phases and elements may have used one too. Put on one zero, their energies agreed within 0.13 meV per atom in nine of ten, but about one magnetic run in fifty ended in another state."}, "notes": ["The moments are spins alone, and a site's is that within a sphere whose radius is about 0.4 of its atom's shortest bond.", "A label such as Rh1 counts that element's sites, in the structure's order.", "Moments that are too large can reverse the polarisation's sign, as they do in iron.", "In our tests r²SCAN made most magnetic metals' net moments too large, a few by over half. A weak moment can be several times too large, and even a large one may not be real."], "caution": "Some of these results are doubtful; see the notes after them.", "structure": {"cell": {"a": 2.991, "b": 4.202, "c": 8.429}, "sites": [["Ni", "1a", 0, 0, 0], ["Rh", "1f", 0.5, 0.5, 0], ["Rh", "1h", 0.5, 0.5, 0.5], ["Rh", "2s", 0.5, 0, 0.2528], ["Ga", "1c", 0, 0, 0.5], ["Ga", "2r", 0, 0.5, 0.2417]], "relaxed_in": "r²SCAN", "starting_structure": "a calculated one from the Alexandria database"}, "values": {"magnetic_order": "ferromagnetic", "kind_of_order_is_decided_in_this_method": true, "net_moment_μB_per_formula_unit": 1.7, "magnetisation_T": 0.19, "site_moments_μB": {"Ni": 1.04, "Rh1": 0.39, "Rh2": 0.05, "Rh3": 0.18}, "spin_polarisation_at_fermi_level_percent": -46, "list_of_orders": [{"order": "parallel spins", "energy_meV_per_magnetic_atom": 0}, {"order": "spins opposed in none of the Ni–Ni pairs at 2.99 Å, none at 4.20 Å and all at 8.43 Å", "energy_meV_per_magnetic_atom": 19.2}, {"order": "spins opposed in none of the Ni–Ni pairs at 2.99 Å, all at 4.20 Å and all at 8.43 Å (no moment on Rh)", "energy_meV_per_magnetic_atom": 28}, {"order": "spins opposed in all of the Ni–Ni pairs at 2.99 Å, none at 4.20 Å and all at 8.43 Å (no moment on Rh)", "energy_meV_per_magnetic_atom": 29}]}, "ground_state": {"method": "r²SCAN", "program": "dft", "energy_above_hull_meV_per_atom": 13}, "notes_on_the_results": {"notes": ["By their coarse meshes of k-points, the list's energies can be several meV off.", "The polarisation is averaged over about 0.1 eV, and is negative since it favours the minority spin.", "The crystal lies 13 meV per atom above another structure of this formula, one built by analogy with a form of ErRh₄Ga₃, in space group R-3m.", "This is the lowest state found from 14 collinear starts. The list's distances and energies, per Ni, are from rougher runs with fewer k-points, on the structure relaxed from parallel spins. With the two compared states relaxed and with the full k-points, the best other state lies 18.9 meV per Ni higher. The list leaves out further states, from +31 up."]}}